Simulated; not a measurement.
{"formula": "C13H15N3S", "space_group": "Cc", "property": "refractive index and optical absorption", "method": {"name": "r²SCAN+rVV10 by independent particles, moved to HSE06's gap, without excitons, local fields, phonons or spin–orbit coupling", "program": "dft", "known_error": "In our tests on three crystals of molecules or rare-gas atoms the refractive index was 6 to 9% too high, partly because their relaxed cells are denser than the measured ones."}, "notes": ["Local fields, which are strong in a molecule or a molecular ion, would lower the index most along its bonds, and can halve the birefringence.", "The onsets rest on HSE06's gap, which is too narrow in such crystals, and leave out excitons, which lower a real edge and so take back much of that error, or reverse it. In our two tests, that gap lay 0.3 and 0.4 eV above the measured edge of absorption.", "Coordinates of k are in the reciprocal axes of the conventional cell.", "The remaining notes are on the crystal's structure and ground state.", "In a crystal of molecules, the gap in r²SCAN+rVV10 was typically 35 to 45% narrower than by G₀W₀ in our tests."], "structure": {"cell": {"a": 17.258, "b": 5.054, "c": 14.587, "beta": 112.83}, "sites": [["C", "4a", 0, -0.0051, 0], ["C", "4a", 0.0115, 0.1716, 0.1573], ["C", "4a", 0.0328, 0.1831, 0.0746], ["C", "4a", 0.1086, 0.4683, 0.7544], ["C", "4a", 0.1138, 0.3373, 0.8401], ["C", "4a", 0.1661, 0.1309, 0.9012], ["C", "4a", 0.226, 0.0175, 0.3876], ["C", "4a", 0.2453, 0.2759, 0.5448], ["C", "4a", 0.273, 0.2321, 0.459], ["C", "4a", 0.3277, 0.2039, 0.2894], ["C", "4a", 0.4239, 0.2937, 0.089], ["C", "4a", 0.4457, 0.3001, 0.0068], ["C", "4a", 0.4568, 0.4776, 0.1648], ["H", "4a", 0.0159, 0.0033, 0.9352], ["H", "4a", 0.0726, 0.3387, 0.0661], ["H", "4a", 0.1436, 0.4521, 0.7077], ["H", "4a", 0.153, 0.0907, 0.9667], ["H", "4a", 0.1788, 0.3293, 0.518], ["H", "4a", 0.2544, 0.0987, 0.5907], ["H", "4a", 0.2665, 0.4178, 0.4179], ["H", "4a", 0.282, 0.4353, 0.5922], ["H", "4a", 0.3033, 0.4051, 0.2831], ["H", "4a", 0.3406, 0.1893, 0.488], ["H", "4a", 0.3437, 0.1592, 0.2258], ["H", "4a", 0.3847, 0.1843, 0.3564], ["H", "4a", 0.3815, 0.1422, 0.0948], ["H", "4a", 0.4206, 0.1563, 0.9475], ["H", "4a", 0.4419, 0.4722, 0.2302], ["N", "4a", 0.011, 0.3774, 0.3049], ["N", "4a", 0.0446, 0.3573, 0.2355], ["N", "4a", 0.0525, 0.442, 0.8676], ["S", "4a", 0.2494, 0.0396, 0.7826]], "relaxed_in": "r²SCAN+rVV10", "starting_structure": "a measured one from the Crystallography Open Database"}, "values": {"refractive_index_at_long_wavelengths": 1.84, "electronic_permittivity": 3.37, "refractive_index_at_589_nm": 1.9, "refractive_index_at_589_nm_by_polarisation": {"at 46° from a": 1.82, "along b": 1.91, "at 23° from c": 1.97}, "birefringence_at_long_wavelengths": 0.146, "birefringence_at_589_nm": 0.15, "abbe_number": 16, "onset_of_direct_absorption_at_1_per_μm_eV": 3.62, "onset_above_band_gap_eV": 0.04, "onset_of_direct_absorption_at_10_per_μm_eV": 3.67, "direct_absorption_at_589_nm_per_μm": 0, "efficiency_of_an_ideal_solar_cell_0.5_μm_thick_by_direct_absorption_percent": 0.8}, "ground_state": {"method": "r²SCAN+rVV10", "program": "dft", "energy_above_hull_meV_per_atom": 220, "magnetic_order": "none"}, "notes_on_the_results": {"notes": ["Every transition is moved up by 0.75 eV, which makes the least direct gap 3.62 eV, as in HSE06. The band gap in HSE06 is 3.59 eV, and without phonons nothing is absorbed between the two.", "The transition across r²SCAN+rVV10's least direct gap, at the zone-boundary point k = (1, 0, 0), is weak: its Kane energy 2|p|²/m is 0.14 eV, as a mean over polarisations. The first transition at that point whose mean Kane energy is 1 eV or more lies 1.26 eV higher. But absorption is strong just above that gap, so the transition across the least direct gap doesn't describe the edge.", "Some polarisation reaches 1 per μm at 3.62 eV, and at 3.86 eV all of them do, a spread of 0.24 eV. The first polarisation lies nearly perpendicular to the ab plane and the last at 28° from a, 67° apart.", "Up to 11 eV, the mean ε₂, smoothed by 0.1 eV, has 6 peaks, of which the lowest in energy and the most prominent are 2.0 at 3.8 eV, 5.0 at 5.0 eV, 3.4 at 5.7 eV and 2.0 at 7.1 eV."]}, "run_times": {"this_property": ["HSE06 single point with band energies (64 atoms, 25 k-points, bands at 6 k-points): 82 s on 32 vCPUs (Intel Xeon).", "r²SCAN+rVV10 single point with independent-particle optics (64 atoms, 36 k-points, 235 bands, k·p interpolation between the k-points): 68 s on 16 vCPUs (Intel Xeon).", "r²SCAN+rVV10 single point with independent-particle optics (64 atoms, 36 k-points, 1 k-point for the optics, 88 empty bands): 89 s on 16 vCPUs (Intel Xeon).", "Together these used 86 vCPU-minutes."]}}